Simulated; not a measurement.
{"formula": "AgScSbS4", "space_group": "Imma", "property": "lattice thermal conductivity", "of": {"temperature_K": 300}, "method": {"name": "harmonic phonons by finite displacements in r²SCAN", "program": "Our DFT code for the forces and phonopy 4.13 for the interpolation, with our own scripts for the force constants and sums", "known_error": "In our tests of r²SCAN, 11 of 136 crystals with a measured structure had an imaginary mode, and in 7 crystals whose lowest mode was at 20i to 73i cm⁻¹, VASP's lay within 9 cm⁻¹ of it."}, "notes": ["The electrons are smeared by 0.15 eV, which weakens any anomaly that comes from the Fermi surface.", "In a metal an imaginary mode can depend on the functional: in our test on a compound without moments, one of about 70i cm⁻¹ in r²SCAN was a real 75 in PBEsol.", "The k-points can move a metal's low modes far: in our tests a denser mesh raised one by half in one metal, and made a large imaginary one real in another.", "Wavevectors q are in the reciprocal axes of the conventional cell.", "The values leave out spin–orbit coupling."], "caution": "Some of these results are doubtful; see the notes after them.", "structure": {"cell": {"a": 7.579, "b": 7.683, "c": 10.898}, "sites": [["Ag", "4e", 0, 0.25, 0.6376], ["Sc", "4c", 0.25, 0.25, 0.25], ["Sb", "4a", 0, 0, 0], ["S", "8h", 0, 0.0217, 0.2385], ["S", "8i", 0.2423, 0.25, 0.0114]], "relaxed_in": "r²SCAN", "starting_structure": "a calculated one from the Alexandria database"}, "values": {"conductivity_W_per_m_K": null}, "ground_state": {"method": "r²SCAN", "program": "our DFT code", "energy_above_hull_meV_per_atom": 23, "magnetic_order": "none"}, "notes_on_the_results": {"notes": ["No conductivity was calculated, since the Boltzmann equation needs every phonon to be real.", "The imaginary modes weren't calculated again with more k-points, although too few can make one where the bands are steep.", "There are imaginary modes at 2 of the 5 wavevectors that were calculated. The lowest calculated mode is 175i cm⁻¹ at the zone-boundary point q = (0, 0, 1). It has 99% of its kinetic energy on S. S moves furthest. So the crystal, as calculated, would distort at 0 K, unless zero-point motion prevents it. Heat can make such a structure stable, which harmonic phonons can't show."]}, "run_times": {"this_property": ["Our DFT code, r²SCAN single point (14 atoms, 128 k-points): 26 s on 4 vCPUs (AMD EPYC).", "Our DFT code, r²SCAN single point, 64 runs: from 10 s (14 atoms, 128 k-points) to 44 s (28 atoms, 64 k-points) on 16 vCPUs (AMD EPYC), summing to 33 min.", "phonopy, phonon spectrum and thermal properties from given force constants (14 atoms): 2 s on 4 vCPUs (AMD EPYC).", "phonopy, phonon density of states from given force constants (14 atoms): 2 s on 4 vCPUs (AMD EPYC).", "Together these used 8.8 vCPU-hours."]}}